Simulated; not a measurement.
{"formula": "La3Cu", "space_group": "Pnma", "property": "magnetic ground state among collinear orders", "method": {"name": "r²SCAN", "program": "dft", "known_error": "On metals with no moment on V to Ni or in an f shell in our tests, it told rightly whether a magnet has a net moment or is an antiferromagnet in 4 of 7, gave moments to 7 of 18 that have no magnetic order, and made weak magnets' moments several times too large. Its competing phases and elements may have used any of our builds. Put on one zero, their energies agreed within 0.13 meV per atom in nine of ten, but about one magnetic run in fifty ended in another state."}, "notes": ["The moments are spins alone, and a site's is that within a sphere whose radius is about 0.4 of its atom's shortest bond.", "A label such as La1 counts that element's sites, in the structure's order.", "The polarisation is averaged over about 0.1 eV."], "caution": "Some of these results are doubtful; see the notes after them.", "structure": {"cell": {"a": 7.218, "b": 10.471, "c": 6.76}, "sites": [["La", "4c", 0.0244, 0.25, 0.1473], ["La", "8d", 0.188, 0.0645, 0.6731], ["Cu", "4c", 0.3933, 0.25, 0.9295]], "relaxed_in": "r²SCAN", "starting_structure": "a calculated one from the Alexandria database"}, "values": {"magnetic_order": "ferromagnetic", "kind_of_order_is_decided_in_this_method": false, "net_moment_μB_per_formula_unit": 0.55, "magnetisation_T": 0.051, "site_moments_μB": {"La1": 0.07, "La2": 0.06}, "spin_polarisation_at_fermi_level_percent": 8, "list_of_orders": [{"order": "parallel spins", "energy_meV_per_magnetic_atom": 0}, {"order": "no moments", "energy_meV_per_magnetic_atom": 4.8}]}, "ground_state": {"method": "r²SCAN", "program": "dft", "energy_above_hull_meV_per_atom": 21}, "notes_on_the_results": {"notes": ["By their coarse meshes of k-points, the list's energies can be several meV off.", "The magnetic order is undecided, since the lowest states are too close to rank with confidence. One of them has no moments, and the values are for another. DFT often gives a metal weak moments that the real one lacks, so this one's may not be real.", "No state is clearly lower than this one, of those found from nine collinear starts. The list's distances and energies, per La, are from rougher runs with fewer k-points, on the structure relaxed from parallel spins. With the two compared states relaxed and with the full k-points, the best other state lies 2.6 meV per La higher. One rougher run, whose opposed spins are slight within the atomic spheres, ended 3.6 meV per La above parallel spins, and isn't counted among the other states."]}}